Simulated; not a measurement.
{"formula": "TlPbCoCl5", "space_group": "C2/c", "property": "magnetic ground state among collinear orders", "method": {"name": "r²SCAN+U+rVV10 (U = 2.3 eV on Co)", "program": "dft", "known_error": "On oxides and halides with a U in our tests, it told rightly whether a magnet has a net moment or is an antiferromagnet in 158 of 184, missed measured ordered moments by 0.3 μB on average, and gave an order to 10 of 11 that really have none. Its competing phases and elements may have used any of our builds. Put on one zero, their energies agreed within 0.13 meV per atom in nine of ten, but about one magnetic run in fifty ended in another state."}, "notes": ["The moments are spins alone, and a site's is that within a sphere whose radius is about 0.4 of its atom's shortest bond.", "A label such as Cl2 counts that element's sites, in the structure's order.", "The values with spin–orbit coupling rest on a further run, with no atom moved and the spins started along c. All the others leave it out.", "In our tests on five chlorides and bromides, the gap in r²SCAN with a U was up to 1.5 eV too narrow.", "With spin–orbit coupling a gap in r²SCAN+U+rVV10 is usually too narrow, so it needn't be nearer the real one than the gap without."], "caution": "Some of these results are doubtful; see the notes after them.", "structure": {"cell": {"a": 8.898, "b": 12.265, "c": 9.636, "beta": 113.51}, "sites": [["Tl", "4e", 0, 0.3576, 0.25], ["Pb", "4a", 0, 0, 0], ["Co", "4e", 0, 0.6839, 0.25], ["Cl", "4e", 0, 0.1118, 0.25], ["Cl", "8f", 0.1291, 0.2113, 0.6361], ["Cl", "8f", 0.1689, 0.422, 0.9464]], "relaxed_in": "r²SCAN+U+rVV10 (U = 2.3 eV on Co)", "starting_structure": "a calculated one from the Alexandria database"}, "values": {"magnetic_order": "antiferromagnetic", "kind_of_order_is_decided_in_this_method": true, "net_moment_μB_per_formula_unit": 0.0, "site_moments_μB": {"Co": [2.59, -2.59], "Cl2": [0.04, -0.04], "Cl3": [0.04, -0.04]}, "with_spin_orbit": {"sizes_of_spin_moments_μB": {"Co": 2.59}}, "without_it_on_the_same_k_points": {"sizes_of_spin_moments_μB": {"Co": 2.59}}, "list_of_orders": [{"order": "the ground state's order (spins opposed in all of the Co–Co pairs at 5.34 Å and all at 6.60 Å)", "energy_meV_per_magnetic_atom": -0.6}, {"order": "spins opposed in half of the Co–Co pairs at 5.34 Å and none at 6.60 Å", "energy_meV_per_magnetic_atom": -0.6}, {"order": "spins opposed in all of the Co–Co pairs at 5.34 Å and half at 6.60 Å", "energy_meV_per_magnetic_atom": -0.5}, {"order": "spins opposed in none of the Co–Co pairs at 5.34 Å and all at 6.60 Å", "energy_meV_per_magnetic_atom": -0.4}, {"order": "parallel spins", "energy_meV_per_magnetic_atom": 0}]}, "ground_state": {"method": "r²SCAN+U+rVV10", "program": "dft", "energy_above_hull_meV_per_atom": 79}, "notes_on_the_results": {"notes": ["By their coarse meshes of k-points, the list's energies can be several meV off.", "The lowest orders that were compared lie within 1 meV per magnetic atom of each other, so in this method the crystal would order only below about 10 K, if at all, unless other pairs of spins couple more strongly.", "Spins are opposed in all of the Co–Co pairs at 5.34 Å and in all at 6.60 Å. The spins form alternating (001) layers, 4.4 Å apart.", "This is the lowest state found from ten collinear starts. The list's distances and energies, per Co, are from rougher runs with fewer k-points, on the structure relaxed from parallel spins. With the full k-points, and relaxed only where that promised a gain, this state lies 0.6 meV per Co below parallel spins. Relaxing this order promised next to no gain, so its structure is the one to which the parallel start relaxed. The list leaves out further states, from −0.3 up.", "The electrons with a U may settle in several states, and this is the lowest that a search found in this cell."]}}